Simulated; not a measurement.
{"formula": "Rb5Au4", "space_group": "P2_1/c", "property": "Mössbauer parameters", "of": {"nucleus": "197Au"}, "method": {"name": "r²SCAN", "program": "dft", "known_error": "Those of linear gold(I) were 11 to 38% too small, and those of square-planar gold(III) up to 1.9 mm/s off, most of all where the measured one is near zero."}, "notes": ["Spin–orbit coupling is left out, which can move the gradients at and beside Au. In our tests it moved some heavy elements' by next to nothing, and Bi's in Bi₂Se₃ by over half.", "The line was fitted to shifts from −1.47 to +2.45 mm/s, so one outside that range may be further off."], "values": {"sites": {"Au1": {"isomer_shift_mm_per_s": null, "quadrupole_splitting_mm_per_s": -1.71, "Vzz_1e21_V_per_m2": -15.0, "asymmetry": 0.69, "Vzz_axis": "towards a neighbouring Au"}, "Au2": {"isomer_shift_mm_per_s": null, "quadrupole_splitting_mm_per_s": -1.55, "Vzz_1e21_V_per_m2": -14.0, "asymmetry": 0.5, "Vzz_axis": "towards a neighbouring Au"}}}, "structure": {"cell": {"a": 9.093, "b": 9.076, "c": 8.807, "beta": 106.63}, "sites": [["Rb", "2a", 0, 0, 0], ["Rb", "4e", 0.2573, 0.1771, 0.7481], ["Rb", "4e", 0.3039, 0.6803, 0.9207], ["Au", "4e", 0.0063, 0.6141, 0.114], ["Au", "4e", 0.4212, 0.0267, 0.1173]], "relaxed_in": "r²SCAN", "starting_structure": "a guess, made by putting other elements into another crystal's structure, and relaxing or resizing it with learned potentials"}, "ground_state": {"method": "r²SCAN", "program": "dft", "energy_above_hull_meV_per_atom": 0, "magnetic_order": "none"}, "notes_on_the_results": {"notes": ["The parameters are for atoms at rest. Velocities are for the γ ray of 77.3 keV. The splitting has the sign of eQVzz, for the ground level's tabulated quadrupole moment Q of +547 mb (Stone, IAEA, INDC(NDS)-0833, 2021). A site's number counts its element's sites in the structure's order.", "At Au1 the isomer shift comes out as +7.34 mm/s.", "At Au2 the isomer shift comes out as +7.20 mm/s.", "By Löwdin's projections in the DFT code, Au1's d orbitals hold 9.93 electrons, and dxy + dx²−y² − (dxz + dyz)/2 − dz² is +0.02, with z along the axis of Vzz; Au2's d orbitals hold 9.93 electrons, and dxy + dx²−y² − (dxz + dyz)/2 − dz² is +0.02, with z along the axis of Vzz. These counts move charge from anions to cations, so they compare only between sites with like neighbours, and to about 0.03 electron. A positive imbalance makes Vzz more positive, but uneven p orbitals, which aren't counted, often outweigh it.", "The isomer shift is against a source in Pt, from the density at the nucleus by a straight line that is fitted to the measured shifts of 12 sites. It misses those by nearly a fifth of their range, so the shift isn't given as a value."]}, "run_times": {"this_property": ["r²SCAN single point with electric field gradients (18 atoms, 280 k-points): 52 s on 16 vCPUs (Intel Xeon).", "r²SCAN single point with electric field gradients on a coarser k-mesh as a check (18 atoms, 150 k-points): 1.9 min on 4 vCPUs (Intel Xeon).", "r²SCAN single point (18 atoms, 150 k-points): 46 s on 16 vCPUs (Intel Xeon).", "Together these used 34 vCPU-minutes."]}}